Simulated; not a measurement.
{"formula": "TiFeGe2", "space_group": "P4/nmm", "property": "orbital make-up of the electronic states", "method": {"name": "r²SCAN, with Löwdin's projections of the states", "program": "our DFT code", "known_error": "In our tests on 61 crystals, our DFT code and VASP agreed within 0.05 eV on a centre and 1 point on a share nine times in ten, but another choice of orbitals often changes a share by 10 to 60% of itself, and typically moves a centre by 0.1 eV, or by 0.3 for an early metal's d and 0.7 for a metal's p."}, "notes": ["Our DFT code projects the states on free atoms' orbitals, made orthogonal by Löwdin's method, and our own script averages over energy, so counts and shares are approximate.", "A shell's centre is the mean energy of the middle 80% of its filled states, over all its element's atoms, and its marks are the means around their 10% and 90% points. Its count includes its share of the bonds, so a formally empty shell has one too.", "Energies are from the Fermi level, and states are counted down to −12 eV, or −17 for Ti 3d, Ge 4s and Ge 4p. A shell may have gaps between its marks, so its centre is a mean and needn't be a level. Weight in a distant band can pull a mark far out, and the centre too.", "Densities of states are of both spins, and are converged to about 5%, except beside narrow peaks and in dips. Those at the Fermi level are averaged over about 0.1 eV, so beside a steep edge they take in its tail.", "The rest of the states lies in shells that aren't named, such as most elements' outer s, or in no orbital, as between the atoms. Most metals' empty p shells aren't projected on, so their neighbours' counts and shares take in part of that weight.", "The remaining notes are on the crystal's structure and ground state.", "r²SCAN puts the magnetic metals Cr, Fe and Co too low in energy beside many of their compounds, so one that has been made can seem unstable, most of all where that element is among its competing phases.", "r²SCAN can give a metal moments that are too large, or that the real one lacks, and can choose the wrong order."], "values": {"filled_shells": {"Ti 3d": {"electrons_per_atom": 3.0, "centre_eV": -1.83, "lower_mark_eV": -5.7, "upper_mark_eV": -0.3}, "Fe 3d": {"electrons_per_atom": 6.7, "centre_eV": -2.89, "lower_mark_eV": -4.7, "upper_mark_eV": -0.9}, "Ge 4s": {"electrons_per_atom": 1.4, "centre_eV": -8.91, "lower_mark_eV": -11.7, "upper_mark_eV": -3.8}, "Ge 4p": {"electrons_per_atom": 3.0, "centre_eV": -3.55, "lower_mark_eV": -8.0, "upper_mark_eV": -1.0}}, "states_at_the_fermi_level_per_eV_per_atom": 0.44, "mean_states_per_eV_per_atom_in_ranges_from_the_fermi_level": {"−1.5 to 0 eV": 0.66, "−0.3 to 0 eV": 0.48, "0 to 0.3 eV": 0.41, "0 to 1.5 eV": 0.61}, "shares_at_the_fermi_level_percent": {"Ti 3d": 44, "Fe 3d": 27, "Ge 4p": 21, "Ge 4s": 2, "the rest": 5}, "states_at_the_fermi_level_per_eV_per_atom_of_its_element": {"Ti 3d": 0.79, "Fe 3d": 0.48, "Ge 4s": 0.016, "Ge 4p": 0.19}}, "structure": {"origin_choice": 2, "cell": {"a": 3.636, "c": 9.042}, "sites": [["Ti", "2c", 0.25, 0.25, 0.2721], ["Fe", "2a", 0.75, 0.25, 0], ["Ge", "2b", 0.75, 0.25, 0.5], ["Ge", "2c", 0.25, 0.25, 0.8108]], "relaxed_in": "r²SCAN", "starting_structure": "a guess, made by putting other elements into a known structure and scaling its cell"}, "ground_state": {"method": "r²SCAN", "program": "our DFT code", "energy_above_hull_meV_per_atom": 35, "magnetic_order": "antiferromagnetic"}, "notes_on_the_results": {"notes": ["Within 1.5 eV of the Fermi level the density of states, per eV and atom and averaged over about 0.1 eV, is highest (1.12) at +1.25 eV. Within 1.5 eV of the Fermi level it is lowest (0.28) at +0.45 eV."]}, "run_times": {"this_property": ["Our DFT code, r²SCAN single point with density of states (16 atoms, 300 k-points, 1,296-point k-mesh for the density of states, spin-polarised): 2.8 min on 16 vCPUs (Intel Xeon)."]}}